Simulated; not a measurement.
{"formula": "RbPd2H", "space_group": "Fd-3m", "property": "relaxed structure and formation energy", "method": {"name": "r²SCAN", "program": "dft", "known_error": "On compounds other than oxides and halides in our tests, it missed measured formation enthalpies by 0.06 eV per atom and volumes by 1.6% on average. Its competing phases and elements may have used any of our builds. Put on one zero, their energies agreed within 0.13 meV per atom in nine of ten, but about one magnetic run in fifty ended in another state."}, "notes": ["A learned potential took the relaxation's first steps, and DFT finished it. No distortion of lower symmetry was looked for, except any that an order of spins or orbitals brings, so the crystal may be unstable against one.", "The hull is built from a list of measured and predicted phases of these elements, in the same method. Most of those were relaxed by a learned potential and then loosely by DFT, which in a few left the potential's cell as it was.", "In our tests the cohesive energies of 22 transition metals missed by 0.4 eV per atom on average, and a compound carries its elements' errors in proportion.", "The formation energy leaves out zero-point energy, which matters with so much hydrogen.", "The formation energy is relative to bcc Rb, fcc Pd (ferromagnetic in r²SCAN, unlike the real metal; the moments lower that metal by about 10 meV per Pd atom) and H₂ molecules.", "Our list of phases has no other structure of this formula, so none was compared."], "caution": "Some of these results are doubtful; see the notes after them.", "values": {"formation_energy_eV_per_atom": -0.202, "energy_above_hull_meV_per_atom": 0, "cohesive_energy_eV_per_atom": 3.02, "band_gap_eV": 0.59, "gap_is_direct": false, "least_direct_gap_eV": 1.01, "density_g_per_cm3": 6.96, "volume_Å3_per_atom": 17.86, "magnetic_order": "none", "dimensions_of_bonding": 3, "is_polar": false, "nearest_neighbours_Å": {"Pd–H": 1.8, "Rb–Pd": 3.44}, "neighbours": {"Rb": "12 Pd at 3.44 Å and 4 Rb at 3.59 Å", "Pd": "2 H at 1.80 Å (180° apart), 6 Pd at 2.93 Å and 6 Rb at 3.44 Å", "H": "4 Pd at 1.80 Å [HPd₄ tetrahedron]"}, "lowest_mixture_of_other_formulas": [{"formula": "RbPdH", "space_group": "Cmcm", "share_of_atoms": 0.75, "formation_energy_eV_per_atom": -0.259, "structure_is_by_analogy": true}, {"formula": "Pd", "share_of_atoms": 0.25}], "energy_above_that_mixture_meV_per_atom": -7}, "structure": {"origin_choice": 2, "cell": {"a": 8.299}, "sites": [["Rb", "8a", 0.125, 0.125, 0.125], ["Pd", "16d", 0.5, 0.5, 0.5], ["H", "8b", 0.375, 0.375, 0.375]], "relaxed_in": "r²SCAN", "before_relaxation": {"source": "a calculated one from the Alexandria database", "space_group": "Fd-3m", "origin_choice": 2, "cell": {"a": 8.389}, "sites": [["Rb", "8a", 0.125, 0.125, 0.125], ["Pd", "16d", 0.5, 0.5, 0.5], ["H", "8b", 0.375, 0.375, 0.375]]}}, "notes_on_the_results": {"notes": ["With a gap as narrow as this crystal's, r²SCAN can put the wrong valley lowest, as it does in Ge.", "The relaxed crystal is itself among the listed phases, one from Alexandria.", "No moments survive from a start with parallel spins.", "The band gap is indirect, from Γ to a point near k = (0.62, 0.62, 0). The least direct gap lies at a point near k = (0.56, 0.56, 0.33). Here k is in the reciprocal axes of the conventional cell.", "At its size, the gap in r²SCAN is typically 20 to 40% too narrow, by our tests, and can be under half the real one."]}, "run_times": {"relaxation_and_ground_state": ["The learned potential PET-MAD, first guess at the structure, which DFT may not use (8 atoms): 29 s on 4 vCPUs (AMD EPYC).", "r²SCAN single point, 3 runs (8 atoms): from 6 s (4×4×4 k-mesh, spin-polarised) to 11 s (7×7×7 k-mesh) on 4 vCPUs (Intel Xeon), summing to 26 s.", "r²SCAN relaxation (8 atoms, 5×5×5 k-mesh, 5 steps): 8 s on 4 vCPUs (Intel Xeon).", "r²SCAN single point with band energies, 2 runs (8 atoms, 6×6×6 k-mesh): 10 s (bands at 25 k-points) and 12 s (bands at 48 k-points) on 4 vCPUs (Intel Xeon).", "Together these used 5.7 vCPU-minutes."]}}